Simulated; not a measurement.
{"conductor": "Ru (hcp)", "grain_boundary": "asymmetric 22° boundary (10 -9 -1 7)/(5 -11 6 7)", "guest": "C", "series": ["One C atom in each repeat of the asymmetric 22° boundary (10 -9 -1 7)/(5 -11 6 7) of Ru (hcp)"], "method_of_the_energies": "Plane-wave PAW DFT in our DFT code, at 0 K, without vibrations or spin–orbit coupling. The periodic cell has 272 atoms, and two boundaries about 16 Å apart, which an inversion makes alike. r²SCAN relaxed its atoms (to 0.015 eV/Å, on a coarser mesh, and without the program's test for saddles) and its third vector. The energies are single points on a mesh of 18 k-points in the whole zone, in a single layer along the normal, with a Gaussian smearing of 0.15 eV extrapolated to none, and with the search for lower electronic states on. Those in PBEsol and RPBE are on r²SCAN's structures, scaled evenly to each method's own bulk volume. The plane waves fade out smoothly around 540 eV in r²SCAN, 510 eV in PBEsol and 510 eV in RPBE. The segregation energy is the cost of moving the guest to the boundary from the perfect crystal, so a negative one favours the boundary. In the perfect crystal the guest has the lowest of 3 forms that r²SCAN relaxed, in holes that a learned potential proposed or in an atom's place. That cell is fixed, and has 144 sites and 66 k-points. Any of the host's atoms that are gained or lost count at the bulk's energy. The clean boundary has the same cutoffs and k-points.", "method_of_the_resistance": "Landauer transmission at zero bias between two semi-infinite perfect crystals, from plane-wave PAW DFT in our DFT code, in r²SCAN, PBEsol and LAK (the meta-GGA of Lebeda, Aschebrock and Kümmel), all on one structure. The junction's potential comes from a slab of 400 atoms, with about 15 Å or more of each crystal, k-points that span 38 Å or more, a Gaussian smearing of 0.1 eV and no search for lower electronic states. Each crystal's potential comes from a bulk run of its own. The plane waves fade out smoothly around 540 eV in r²SCAN, 510 eV in PBEsol and 570 eV in LAK. The conductance per area, G, is averaged over the electrons' energies at 300 K, with the atoms at rest, and is summed over 50 inequivalent k-points in r²SCAN, on a fixed mesh of 12×8. With G₁ and G₂ the perfect crystals' ballistic conductances, the specific resistance is 1/G − (1/G₁ + 1/G₂)/2, a formula that takes the arriving electrons' directions to be randomised. 1 fΩ m² is 10⁻¹⁵ Ω m². The junction is one boundary of the periodic cell, cut midway to the next on each side, and not relaxed again. The program's second, refined self-consistent run was left out.", "structure_found_by": "The clean boundary is the lowest that r²SCAN relaxed after a search on learned potentials. The learned potential PET-MAD relaxed one C atom in each of 159 of the boundary's holes, which gave 101 unlike sites that lie within 4 Å of its plane and beside a disturbed atom. This series takes that potential's three lowest, and others spread evenly over its ranks. This one was number 63 from the lowest, and r²SCAN relaxed it, with no annealing. The guests repeat with the cell.", "tests": "For three lone O and C atoms at such boundaries in Ru and Cu, finer meshes at the boundary changed the segregation energy by at most 0.025 eV (2.5%). A finer sum over k-points, with 15 Å of each crystal in place of 11, changed the added resistance by at most 3% of itself. Thicker grains weren't tested with a guest. Without one, grains about 1.7 times as thick changed the resistance by 7% in MoSi2, by 4% in Cu and by under 2% in seven other conductors. On 15 ordered grain boundaries in 11 conductors, 25 Å of each crystal in the slab changed the resistance by at most 0.5%. As a second code, SIESTA with TBtrans repeated 21 of our smaller general boundaries and faults in PBEsol, on the same structures and by the same formula. Of those, 9 had guests, and all were drawn at random. Our DFT code's whole resistance differed from SIESTA's by a median 0.9%, and by at most 19%.", "lab_check": "We found no usable measurement of what a known amount of an impurity adds to a boundary's resistance. On elemental metals' clean boundaries this method missed its lab check, as in earlier studies, since real polycrystals resisted up to several times as much. These energies haven't been compared with measurements.", "geometry": {"chosen": "At random, from the boundaries with unlike planes on the two sides that fit a small periodic cell, are turned by over 15° and lie over 10° from a symmetric one. It stands for a general boundary, but isn't a draw from a real film's.", "lower grain": {"plane": "(10 -9 -1 7)", "along_x": "[-1 -4 5 -3]"}, "upper grain": {"plane": "(5 -11 6 7)", "along_x": "[-4 -1 5 -3]"}, "disorientation_deg": 22, "that_smallest_equivalent_rotation's_axis_from_the_boundary's_normal_deg": 68, "largest_strain_of_either_grain_in_the_plane_percent": 0.0, "r²SCAN_lattice_constants_A": [2.704, 2.704, 4.262]}, "guests_per_nm2": 0.84, "segregation_energy_eV": {"r²SCAN": -0.49, "PBEsol": -0.43, "RPBE": -0.37}, "resistance": {"r²SCAN": {"specific_resistance_fOhm_m2": 0.662, "conductance_per_fOhm_m2": 0.7747, "perfect_crystal's_ballistic_conductance_per_fOhm_m2": {"lower grain": 1.57, "upper grain": 1.61}, "percent_of_channels_reflected": {"lower grain": 50.7, "upper grain": 51.8}, "percent_that_must_reflect_for_want_of_a_channel_at_the_same_wavevector_of_this_cell": {"lower grain": 2.0, "upper grain": 4.0}, "change_in_the_resistance_on_every_other_k_point_percent": 0.4}, "PBEsol": {"specific_resistance_fOhm_m2": 0.666, "conductance_per_fOhm_m2": 0.7702, "perfect_crystal's_ballistic_conductance_per_fOhm_m2": {"lower grain": 1.56, "upper grain": 1.6}, "percent_of_channels_reflected": {"lower grain": 50.7, "upper grain": 51.9}, "percent_that_must_reflect_for_want_of_a_channel_at_the_same_wavevector_of_this_cell": {"lower grain": 2.0, "upper grain": 5.0}, "change_in_the_resistance_on_every_other_k_point_percent": 0.3}, "LAK": {"specific_resistance_fOhm_m2": 0.664, "conductance_per_fOhm_m2": 0.7738, "perfect_crystal's_ballistic_conductance_per_fOhm_m2": {"lower grain": 1.57, "upper grain": 1.61}, "percent_of_channels_reflected": {"lower grain": 50.8, "upper grain": 52.0}, "percent_that_must_reflect_for_want_of_a_channel_at_the_same_wavevector_of_this_cell": {"lower grain": 2.0, "upper grain": 4.0}, "change_in_the_resistance_on_every_other_k_point_percent": 0.6}}, "its_range_across_methods_as_percent_of_their_mean": 0.6, "resistivity_that_one_such_boundary_across_a_line_every_10_nm_would_add_uOhm_cm": {"r²SCAN": 6.62, "PBEsol": 6.66, "LAK": 6.64}, "the_clean_boundary": {"r²SCAN_energy_J_m2": 2.03, "specific_resistance_fOhm_m2": {"r²SCAN": 0.662, "PBEsol": 0.668, "LAK": 0.664}}, "added_resistance": {"fOhm_m2": {"r²SCAN": -0.001, "PBEsol": -0.002, "LAK": 0.0}, "as_percent_of_the_clean": {"r²SCAN": -0.1, "PBEsol": -0.3, "LAK": 0.1}, "agreement": "It's within our margin of 1.5% in every method.", "fOhm_m2_on_every_other_k_point": {"r²SCAN": 0.004, "PBEsol": 0.003, "LAK": 0.005}}, "the_boundary": {"about": "In r²SCAN, against the perfect crystal with as many atoms. An atom is disturbed if its dozen or so nearest neighbours lie, as a root mean square, over 0.26 Å from their places on either side. Those counts, the distances and the holes are of the host's atoms alone. A guest's neighbours reach to 1.25 times its shortest bond to another element, allowing for the atoms' sizes.", "guests": [{"height_over_the_boundary's_plane_A": 2.2, "neighbours_A": [["Ru", 1.93], ["Ru", 1.97], ["Ru", 2.0], ["Ru", 2.02]], "Voronoi_volume_A3": 10.4, "Bader_charge_e": -0.73}], "the_guest_in_the_bulk": {"sort": "an added atom", "neighbours_A": [["Ru", 2.0], ["Ru", 2.0], ["Ru", 2.0], ["Ru", 2.0], ["Ru", 2.0], ["Ru", 2.0]], "Voronoi_volume_A3": 8.0, "Bader_charge_e": -0.9}, "farthest_that_a_host_atom_moved_A": 0.79, "with_the_guests": {"repeat's_area_A2": 118.5, "excess_volume_A3_per_A2": 0.31, "disturbed_atoms_per_nm2": 36.3, "thickness_of_their_layer_A": 7.2, "change_in_pairs_within_3.24_A_per_nm2": {"Ru–Ru": -14.3}, "shortest_distances_A": {"Ru–Ru": {"here": 2.39, "in_the_bulk": 2.64}}, "roomiest_hole's_distance_to_its_atoms_A": {"here": 2.06, "in_the_bulk": 1.89}}, "clean": {"repeat's_area_A2": 118.5, "excess_volume_A3_per_A2": 0.27, "disturbed_atoms_per_nm2": 32.1, "thickness_of_their_layer_A": 5.0, "change_in_pairs_within_3.24_A_per_nm2": {"Ru–Ru": -13.5}, "shortest_distances_A": {"Ru–Ru": {"here": 2.38, "in_the_bulk": 2.64}}, "roomiest_hole's_distance_to_its_atoms_A": {"here": 2.12, "in_the_bulk": 1.89}}}, "structure": {"repeat_in_the_plane_A": [[8.3278, 0.0, 0.0], [3.4715, 14.2352, 0.0]], "lower_crystal": {"fills_the_heights_below_A": 0.0, "vectors_A": [[-8.3278, 0.0, 0.0], [-3.4715, -14.2352, 0.0], [-2.1951, 1.5626, 0.2277]], "atoms_A": [["Ru", 7.104, 7.653, -0.095], ["Ru", 6.452, 6.411, 2.144]]}, "atoms_between_A": [["Ru", 4.685, 6.592, 0.108], ["Ru", 4.901, 9.235, 0.138], ["Ru", 2.5, 8.156, 0.328], ["Ru", 2.721, 10.801, 0.37], ["Ru", 8.652, 9.713, 0.535], ["Ru", 8.855, 12.346, 0.57], ["Ru", 6.445, 11.282, 0.776], ["Ru", 6.65, 13.899, 0.827], ["Ru", 4.238, 12.841, 1.035], ["Ru", 0.97, 1.227, 1.05], ["Ru", 6.908, 0.147, 1.232], ["Ru", 7.124, 2.775, 1.273], ["Ru", 4.719, 1.712, 1.464], ["Ru", 4.907, 4.342, 1.475], ["Ru", 2.498, 3.279, 1.689], ["Ru", 2.712, 5.928, 1.73], ["Ru", 8.646, 4.843, 1.921], ["Ru", 8.862, 7.511, 1.962], ["Ru", 6.445, 6.41, 2.103], ["Ru", 6.675, 9.039, 2.134], ["Ru", 4.262, 7.979, 2.363], ["Ru", 4.478, 10.618, 2.446], ["Ru", 10.403, 9.565, 2.628], ["Ru", 10.611, 12.194, 2.704], ["Ru", 8.216, 11.079, 2.771], ["Ru", 8.439, 13.725, 2.86], ["Ru", 6.009, 12.669, 3.079], ["Ru", 2.726, 1.051, 3.102], ["Ru", 3.802, 14.211, 3.371], ["Ru", 8.888, 2.602, 3.379], ["Ru", 6.653, 4.214, 3.481], ["Ru", 6.495, 1.517, 3.571], ["Ru", 4.251, 3.096, 3.7], ["Ru", 4.482, 5.72, 3.729], ["Ru", 2.085, 4.682, 3.964], ["Ru", 2.285, 7.34, 4.016], ["Ru", 8.192, 6.274, 4.158], ["Ru", 8.414, 8.893, 4.219], ["Ru", 6.01, 7.767, 4.339], ["Ru", 6.241, 10.389, 4.352], ["Ru", 3.816, 9.395, 4.678], ["Ru", 4.03, 12.017, 4.782], ["Ru", 7.816, 12.373, 4.948], ["Ru", 9.954, 10.95, 4.982], ["Ru", 4.465, 0.831, 5.089], ["Ru", 10.191, 13.554, 5.14], ["Ru", 2.305, 2.405, 5.367], ["Ru", 5.575, 14.047, 5.377], ["Ru", 8.343, 4.057, 5.499], ["Ru", 6.033, 2.965, 5.637], ["Ru", 6.234, 5.622, 5.791], ["Ru", 8.237, 1.37, 5.873], ["Ru", 4.032, 7.117, 5.937], ["Ru", 3.864, 4.422, 5.981], ["Ru", 1.564, 6.189, 6.19], ["Ru", 10.142, 8.815, 6.386], ["Ru", 5.69, 9.078, 6.527], ["Ru", 7.79, 7.763, 6.585], ["Ru", 5.905, 11.707, 6.585], ["Ru", 3.446, 10.796, 7.034], ["Ru", 7.911, 13.403, 7.111], ["Ru", 3.992, 13.351, 7.309], ["Ru", 1.614, 3.924, 7.345], ["Ru", 5.06, 1.653, 7.463], ["Ru", 8.14, 10.647, 7.486], ["Ru", 7.42, 3.075, 7.773], ["Ru", 2.527, 0.903, 7.88], ["Ru", 8.017, 5.61, 7.963], ["Ru", 3.285, 5.776, 8.032], ["Ru", 10.034, 12.488, 8.122], ["Ru", 5.602, 4.778, 8.153], ["Ru", 3.767, 8.436, 8.16], ["Ru", 3.505, 3.208, 8.627], ["Ru", 9.644, 7.537, 8.652], ["Ru", 5.735, 10.178, 8.669], ["Ru", 7.282, 0.756, 8.675], ["Ru", 6.227, 7.588, 8.771], ["Ru", 6.345, 12.67, 8.979], ["Ru", 10.28, 10.066, 9.079], ["Ru", 1.003, 2.48, 9.345], ["Ru", 4.88, 0.043, 9.509], ["C", 5.207, 6.085, 9.522], ["Ru", 3.911, 11.767, 9.586], ["Ru", 1.571, 5.085, 9.739], ["Ru", 7.917, 9.251, 9.815], ["Ru", 5.589, 2.527, 9.911], ["Ru", 1.162, 0.027, 10.047], ["Ru", 8.53, 11.764, 10.224], ["Ru", 3.483, 6.811, 10.271], ["Ru", 7.49, 4.242, 10.273], ["Ru", 4.167, 9.331, 10.586], ["Ru", 3.168, 1.697, 10.631], ["Ru", 8.135, 6.781, 10.699], ["Ru", 10.526, 13.449, 10.763], ["Ru", 3.766, 4.219, 11.014], ["Ru", 6.139, 10.992, 11.067], ["Ru", 7.717, 1.753, 11.226], ["Ru", 10.065, 8.489, 11.235], ["Ru", 5.734, 5.933, 11.443], ["Ru", 6.815, 13.49, 11.48], ["Ru", 10.751, 10.986, 11.621], ["Ru", 1.341, 3.446, 11.732], ["Ru", 6.356, 8.491, 11.876], ["Ru", 5.328, 0.944, 11.981], ["Ru", 4.392, 12.676, 12.16], ["Ru", 1.972, 5.988, 12.178], ["Ru", 8.326, 10.173, 12.347], ["Ru", 5.967, 3.484, 12.354], ["Ru", 1.57, 0.947, 12.59], ["Ru", 3.96, 7.692, 12.665], ["Ru", 8.992, 12.688, 12.787], ["Ru", 7.908, 5.161, 12.836], ["Ru", 4.607, 10.211, 13.06], ["Ru", 3.554, 2.664, 13.089], ["Ru", 8.551, 7.689, 13.236], ["Ru", 7.491, 0.143, 13.299], ["Ru", 4.195, 5.19, 13.513], ["Ru", 6.585, 11.889, 13.549], ["Ru", 8.148, 2.68, 13.728], ["Ru", 10.527, 9.384, 13.747], ["Ru", 3.773, 0.183, 13.97], ["Ru", 6.156, 6.88, 13.987], ["Ru", 11.177, 11.903, 14.169], ["Ru", 1.795, 4.368, 14.233], ["Ru", 6.802, 9.397, 14.369], ["Ru", 5.743, 1.872, 14.457], ["Ru", 2.429, 6.905, 14.644], ["Ru", 4.828, 13.593, 14.675], ["Ru", 6.391, 4.4, 14.877], ["Ru", 8.77, 11.094, 14.883], ["Ru", 2.015, 1.882, 15.095], ["Ru", 4.399, 8.595, 15.134], ["Ru", 9.429, 13.622, 15.309], ["Ru", 8.355, 6.084, 15.347], ["Ru", 5.053, 11.12, 15.551], ["Ru", 3.987, 3.58, 15.598]], "upper_crystal": {"fills_the_heights_above_A": 15.678, "vectors_A": [[-8.3278, 0.0, 0.0], [-3.4715, -14.2352, 0.0], [-4.3766, -2.5046, 0.2277]], "atoms_A": [["Ru", 10.535, 9.383, 13.762], ["Ru", 9.005, 8.612, 15.773]]}}, "run_times": ["relaxations of the guest in the boundary's holes, on the learned potential PET-MAD (272 atoms): 782 s on 32 vCPUs (Intel Xeon).", "r²SCAN relaxation of the boundary with its guest, in our DFT code (272 atoms): 30 s on one H200.", "r²SCAN single points of the grains' perfect crystals, in our DFT code, 2 runs (2 atoms): 7 to 12 s each on one H200.", "r²SCAN relaxation of the clean boundary, in our DFT code (270 atoms): 11 s on one H200.", "relaxations of the guest in the perfect crystal's holes, on the learned potential PET-MAD (145 atoms): 63 s on 16 vCPUs (Intel Xeon).", "r²SCAN relaxation of the guest in the perfect crystal, in our DFT code, 3 runs (144 to 145 atoms): 190 to 307 s each on 16 vCPUs (AMD EPYC).", "r²SCAN single point of the perfect supercell, in our DFT code (144 atoms): 56 s on 16 vCPUs (AMD EPYC).", "r²SCAN single point of the guest in the perfect crystal, in our DFT code (145 atoms): 96 s on one H200.", "r²SCAN single point of the perfect supercell, in our DFT code (144 atoms): 72 s on one H200.", "PBEsol relaxation of the bulk, in our DFT code (2 atoms): 8 s on 16 vCPUs (AMD EPYC).", "PBEsol single point of the guest in the perfect crystal, in our DFT code (145 atoms): 54 s on one H200.", "PBEsol single point of the perfect supercell, in our DFT code (144 atoms): 40 s on one H200.", "RPBE relaxation of the bulk, in our DFT code (2 atoms): 9 s on 16 vCPUs (AMD EPYC).", "RPBE single point of the guest in the perfect crystal, in our DFT code (145 atoms): 67 s on one H200.", "RPBE single point of the perfect supercell, in our DFT code (144 atoms): 44 s on one H200.", "r²SCAN single point of the bicrystal with its guests, in our DFT code (272 atoms): 178 s on one H200.", "PBEsol single point of the bicrystal with its guests, in our DFT code (272 atoms): 101 s on one H200.", "PBEsol single points of the grains' perfect crystals, in our DFT code (2 atoms): 11 s on one H200.", "RPBE single point of the bicrystal with its guests, in our DFT code (272 atoms): 100 s on one H200.", "RPBE single points of the grains' perfect crystals, in our DFT code (2 atoms): 26 s on one H200.", "r²SCAN single point of the bicrystal, in our DFT code (270 atoms): 165 s on one H200.", "PBEsol single point of the bicrystal, in our DFT code (270 atoms): 92 s on one H200.", "RPBE single point of the bicrystal, in our DFT code (270 atoms): 92 s on one H200.", "r²SCAN transmission in our DFT code, 2 runs (399 to 400 atoms): 454 to 456 s each on one H200.", "PBEsol transmission in our DFT code, 2 runs (399 to 400 atoms): 405 to 412 s each on one H200.", "LAK transmission in our DFT code, 2 runs (399 to 400 atoms): 492 to 567 s each on one H200.", "r²SCAN relaxation of the boundary with its guests taken out again, in our DFT code (270 atoms): 27 s on one H200."]}